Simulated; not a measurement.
{"series": "Core levels after adsorption of ScCp3 on the metals, nitrides and oxides that meet in selective deposition", "what_changes": "the surface", "about": "These values are gathered from the members' own records, and the series may have further members that aren't given here. A pair of members is compared in the methods that have both. The methods disagree on it if two put it in opposite orders, each by more than any stated margin, and it's otherwise too close to tell if one is within that margin. Signs are counted likewise. A percentage is null where the mean size is within the margin. Agreement between methods doesn't show that they're right.", "quantities": [{"quantity": "shift from free ScCp3's Sc bonded to 15 C, in eV", "methods_and_checks": ["Plane-wave PAW DFT in VASP 6.6.1, as the difference of total energies with and without a core hole, corrected on a surface for the hole's periodic images. Each functional takes the same structure, which r²SCAN+rVV10 in our DFT code relaxed, mostly from a learned potential's proposal. Each element's binding energies are tied to one measured line, so the functionals' agreement on their size shows little, and it's their changes between members that test them. The runs have a frozen core, and on our test molecules r²SCAN's 2p shifts of Al, Si, P and S were on average 6 to 7% larger than all-electron PySCF's, by up to 0.6 eV, and some metals' were off by as large a share or more. A small shift whose initial- and final-state parts nearly cancel can be off by a larger one. A member with unlike atoms of an element gives the sort that its note names. Unless the quantity names an element, that atom can be of another element from one member to the next, as the one that binds comes first. Outside metals each face has its own zero, its vacuum level, so a change of binding energy between faces includes that of their potentials, and spectra wouldn't show it as it stands. Members can differ in their site and coverage, and their own records have the known errors."], "members": [{"member": "bare Cu(111)", "note": "2p3/2 of Sc in ScCp3, bonded to H and 11 C, and to Cu of the surface; counted from free ScCp3's Sc bonded to 15 C; its own record has a doubt; its sort is unchecked against measurements", "r²SCAN": -1.36, "RPBE": -1.52, "PBEsol": -1.34}, {"member": "α-cristobalite SiO₂(101) with 4.9 single silanols per nm²", "note": "2p3/2 of Sc in ScCp3, bonded to 11 C, and to O of the surface; counted from free ScCp3's Sc bonded to 15 C; its own record has a doubt; its sort is unchecked against measurements", "r²SCAN": -0.7, "HSE06": -0.65, "PBEsol": -0.76}], "agreement": {"margin": 0.1, "all methods": {"on_each_member's_sign": {"agree": 2, "disagree": 0}, "on_each_pair's_order": {"agree": 1, "disagree": 0}}, "PBEsol against r²SCAN": {"on_each_member's_sign": {"agree": 2, "disagree": 0}, "on_each_pair's_order": {"agree": 1, "disagree": 0}, "mean_difference": -0.02, "mean_absolute_difference_as_percent_of_the_mean_size": 3.9, "mean_absolute_difference_in_changes_between_members_as_percent_of_their_mean_size": 12.1}}}, {"quantity": "shift from free ScCp3's C bonded to H, 2 C and Sc, in eV", "methods_and_checks": ["Plane-wave PAW DFT in VASP 6.6.1, as the difference of total energies with and without a core hole, corrected on a surface for the hole's periodic images. Each functional takes the same structure, which r²SCAN+rVV10 in our DFT code relaxed, mostly from a learned potential's proposal. Each element's binding energies are tied to one measured line, so the functionals' agreement on their size shows little, and it's their changes between members that test them. The runs have a frozen core, and on our test molecules r²SCAN's 2p shifts of Al, Si, P and S were on average 6 to 7% larger than all-electron PySCF's, by up to 0.6 eV, and some metals' were off by as large a share or more. A small shift whose initial- and final-state parts nearly cancel can be off by a larger one. A member with unlike atoms of an element gives the sort that its note names. Unless the quantity names an element, that atom can be of another element from one member to the next, as the one that binds comes first. Outside metals each face has its own zero, its vacuum level, so a change of binding energy between faces includes that of their potentials, and spectra wouldn't show it as it stands. Members can differ in their site and coverage, and their own records have the known errors."], "members": [{"member": "bare Cu(111)", "note": "1s of C in ScCp3, bonded to H, 2 C and Sc, and to Cu of the surface; counted from free ScCp3's C bonded to H, 2 C and Sc; its own record has a doubt; its sort is unchecked against measurements", "r²SCAN": -0.61, "RPBE": -0.78, "PBEsol": -0.58}, {"member": "α-cristobalite SiO₂(101) with 4.9 single silanols per nm²", "note": "1s of C in ScCp3, bonded to H, 2 C and Sc; the mean of 1 at -1.15 and 10 at -0.29 in r²SCAN; counted from free ScCp3's C bonded to H, 2 C and Sc; its own record has a doubt; its sort is unchecked against measurements", "r²SCAN": -0.37, "HSE06": -0.37, "PBEsol": -0.41}], "agreement": {"margin": 0.1, "all methods": {"on_each_member's_sign": {"agree": 2, "disagree": 0}, "on_each_pair's_order": {"agree": 1, "disagree": 0}}, "PBEsol against r²SCAN": {"on_each_member's_sign": {"agree": 2, "disagree": 0}, "on_each_pair's_order": {"agree": 1, "disagree": 0}, "mean_difference": -0.005, "mean_absolute_difference_as_percent_of_the_mean_size": 7.1, "mean_absolute_difference_in_changes_between_members_as_percent_of_their_mean_size": 29.2}}}, {"quantity": "shift from the substrate's own line, of a surface atom that the species has changed, in eV", "methods_and_checks": ["Plane-wave PAW DFT in VASP 6.6.1, as the difference of total energies with and without a core hole, corrected on a surface for the hole's periodic images. Each functional takes the same structure, which r²SCAN+rVV10 in our DFT code relaxed, mostly from a learned potential's proposal. Each element's binding energies are tied to one measured line, so the functionals' agreement on their size shows little, and it's their changes between members that test them. The runs have a frozen core, and on our test molecules r²SCAN's 2p shifts of Al, Si, P and S were on average 6 to 7% larger than all-electron PySCF's, by up to 0.6 eV, and some metals' were off by as large a share or more. A small shift whose initial- and final-state parts nearly cancel can be off by a larger one. A member with unlike atoms of an element gives the sort that its note names. Unless the quantity names an element, that atom can be of another element from one member to the next, as the one that binds comes first. Outside metals each face has its own zero, its vacuum level, so a change of binding energy between faces includes that of their potentials, and spectra wouldn't show it as it stands. Members can differ in their site and coverage, and their own records have the known errors."], "members": [{"member": "bare Cu(111)", "note": "2p3/2 of surface Cu bonded to 9 Cu, and to C of the species; its own record has a doubt; its sort is unchecked against measurements", "r²SCAN": -0.1, "RPBE": -0.11, "PBEsol": -0.11}, {"member": "α-cristobalite SiO₂(101) with 4.9 single silanols per nm²", "note": "1s of surface O bonded to H and Si, and to Sc of the species; its own record has a doubt; its sort is unchecked against measurements", "r²SCAN": 0.95, "HSE06": 0.98, "PBEsol": 0.89}], "agreement": {"margin": 0.1, "all methods": {"on_each_member's_sign": {"agree": 1, "disagree": 0, "too_close_to_tell": 1}, "on_each_pair's_order": {"agree": 1, "disagree": 0}}, "PBEsol against r²SCAN": {"on_each_member's_sign": {"agree": 1, "disagree": 0, "too_close_to_tell": 1}, "on_each_pair's_order": {"agree": 1, "disagree": 0}, "mean_difference": -0.035, "mean_absolute_difference_as_percent_of_the_mean_size": 6.7, "mean_absolute_difference_in_changes_between_members_as_percent_of_their_mean_size": 4.8}}}]}